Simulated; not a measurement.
{"formula": "PbEu2I6", "space_group": "R-3m", "property": "magnetic ordering temperature, exchange couplings and magnons", "method": {"name": "r²SCAN+U (U = 5.4 eV on Eu) linear response, with a classical Monte Carlo", "program": "The DFT code and UppASD 6.0.2", "known_error": "It gave 0.5 to 2.9 times the measured one, and came within a quarter for none."}, "notes": ["These values belong to the calculated collinear order, which may well not be the real one, and another order would have others.", "The spins are turned slightly, with all the electrons free to relax, and the energy is mapped on E = −Σ J e·e over pairs of unit vectors, so a positive J favours parallel spins.", "The model leaves out anisotropy, which can hold a collinear order against a small gain.", "The Curie–Weiss temperature is much rougher than an ordering temperature, and can have the wrong sign where couplings compete.", "A coupling's neighbours are the number of such pairs that an atom of its first site has, on average.", "With the same couplings, quantum spins S would have mean-field and Curie–Weiss temperatures (S + 1)/S times as large as these classical ones.", "The model leaves out the spins' dipolar energy, which matters where they order at a few kelvin.", "With a U the couplings and magnons may still be too strong. Classical spins order too low, which can hide that in the temperature.", "The values leave out spin–orbit coupling.", "The remaining notes are on the crystal's structure and ground state.", "r²SCAN can make the volume of a compound of divalent Eu 5% too small.", "r²SCAN puts europium's filled 4f states too high, so the real gap may be much wider than r²SCAN's.", "With spin–orbit coupling a gap in r²SCAN+rVV10 is usually too narrow, so it needn't be nearer the real one than the gap without.", "r²SCAN+rVV10 can choose the wrong magnetic order, or give one to a crystal that really has none."], "caution": "Some of these results are doubtful; see the notes after them.", "values": {"curie_temperature_K": null, "mean_field_temperature_K": null, "curie_weiss_temperature_K": 5.6, "model_keeps_the_order": false, "magnon_bandwidth_meV": null, "mean_spins_with_what_they_induce_μB": {"Eu": 7.0}, "chief_couplings": [{"pair": "Eu–Eu", "distance_Å": 4.61, "neighbours": 6, "J_meV": 0.25}]}, "structure": {"cell": {"a": 4.614, "c": 63.161}, "sites": [["Pb", "3a", 0, 0, 0], ["Eu", "6c", 0, 0, 0.4444], ["I", "6c", 0, 0, 0.0821], ["I", "6c", 0, 0, 0.1932], ["I", "6c", 0, 0, 0.304]], "relaxed_in": "r²SCAN+rVV10", "starting_structure": "a calculated one, made by putting other elements into a structure from the Materials Project or the Crystallography Open Database and relaxing it with the learned potential PET-OMat"}, "ground_state": {"method": "r²SCAN+rVV10", "program": "dft", "energy_above_hull_meV_per_atom": 7, "magnetic_order": "ferromagnetic", "kind_of_order_is_decided_in_this_method": false}, "notes_on_the_results": {"notes": ["Europium's couplings are weak, so they can be sensitive to the PAW data, to the U, and to the orbitals on which that acts, which here are orthogonalised pseudo-atomic ones.", "In this calculation it is an insulator.", "All of one atom's couplings add up to: Eu +1.46 meV. The model fades them out between 7 and 14 Å, and each sum is of the faded ones, though the chief couplings are given whole.", "Cooled in UppASD, the model ends in a spiral or canted state, 0.04 meV per spin below this order. That gain is 4.7% of the cooled state's energy. In that state the Eu–Eu pairs at 8.40 Å that are parallel in this order have a mean cosine of −1.00, and the Eu–Eu pairs at 10.64 Å that are parallel in this order have a mean cosine of −1.00.", "In a classical Monte Carlo (UppASD) the cooled state orders at 3.3 K, against 5.9 K in mean field. Since that state isn't the collinear order that was calculated, neither of its temperatures is given as a value. In one direction its order has next to no stiffness, since its layers or chains are hardly coupled or since couplings cancel, and a lone layer or chain of such spins never quite orders. So the Monte Carlo's figure is only an estimate: the temperature at which the order spreads across the finite sample that was simulated, or across one of its layers. Whether and where the real crystal orders would depend on its anisotropy and on quantum fluctuations, which are left out.", "The response is on a k-mesh of 49 points, with a smearing of 0.05 eV.", "The remaining notes are on the crystal's structure and ground state.", "The magnetic order is undecided, since the lowest states are too close to rank with confidence."]}, "run_times": {"this_property": ["r²SCAN+U single point (9 atoms, 49 k-points, spin-polarised, light settings): 15 s on 4 vCPUs (Intel Xeon).", "r²SCAN+U single point with exchange couplings (9 atoms, 49 k-points, spin-polarised): 7.8 min on 4 vCPUs (Intel Xeon).", "UppASD, classical Heisenberg Monte Carlo temperature scan with the model's ground state (2 spins and 55 couplings per cell, supercells of some thousands of spins): 1.7 min on 2 vCPUs (AMD EPYC).", "Together these used 36 vCPU-minutes."]}}